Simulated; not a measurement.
{"formula": "Ga2O3", "space_group": "C2/m", "property": "a dopant's or impurity's charge states, levels and formation energy", "of": {"defect": "Zr on Ga's site", "site": ["Ga", "4i", 0.3413, 0, 0.1856]}, "series": ["Guests on Ga's site in Ga2O3 (C2/m)", "Zr on Ga's site in different crystals"], "results": {"r²SCAN": {"method": {"name": "r²SCAN supercell at one k-point, searched from several starting structures in PBEsol, corrected for its size, and set against HSE06's band edges, with the energies of the states that are stable or nearly so from a larger supercell of 160 atoms", "program": "VASP 6.6.1 for the supercells and the alignment of the band edges, and our DFT code for the host's permittivities, gap in HSE06 and competing phases, with our own scripts for the search, the relaxations and the size correction", "known_error": "As it's run here, against 33 measured levels of 4d and 5d metals on a site (21 in Si or Ge), this method was 0.18 eV off on average, or 14% of the gap (35% at worst), and mostly too high, where guessing mid-gap is 26% off. Any that it didn't find in the gap (5) count as at its edge. That passed our mark. As it's run here, 16 levels of single donors were 0.12 eV from measured ones on average, or 39% of their mean depth. It gave no value for 4 more, which may be the harder ones. The tests of the method as it's run here weren't blind: the calculation, and our rules for which values count, were refined after results on those cases had been seen, though nothing was fitted to them. With earlier builds and no larger supercell, a blind test missed our pass mark on 20 donors, whose depths were 0.15 eV from measured ones on average (75% of the mean depth). Formation energies were checked only for 8 interstitial 3d metals in Si, and were 0.43 eV (16%) from measured ones on average, and mostly too low.", "formation_energies": "They are VASP's, all lowered by 0.01 eV, which is our DFT code's difference from it on single points at a charge of +1, each with its own elements. That is because VASP's PAW files here are lighter."}, "values": {"host_band_gap_in_HSE06_eV": 4.2, "stable_charges": [1, 0], "transition_levels": [{"charges": "+1/0", "rests_on": "a hydrogen-like model with r²SCAN's band mass", "above_valence_band_eV": 4.17, "below_conduction_band_eV": 0.03, "kind": "shallow donor"}], "formation_energy_with_fermi_level_at_valence_band_top_eV": {"+1": -2.56, "0": 1.61}, "formation_energy_with_fermi_level_in_mid_gap_eV": -0.46, "growth_for_these_energies": {"favours_the_defect": "most", "chemical_potentials_from_elements_at_0_K_eV": {"Zr": -4.51, "Ga": -0.17}, "in_equilibrium_with": ["solid GaO from our own calculations", "solid ZrO₂ from the Materials Project"]}}, "bader_charges": {"method": "Bader's partition of r²SCAN's density in our DFT code, on VASP's structures and spins, in units of e. They are usually much smaller than formal charges.", "by_the_cell's_charge": {"+1": {"guest": 2.7, "atom_that_it_replaces": 2.03, "nearest_neighbours": [{"element": "O", "count": 6, "mean_charge": -1.34, "in_the_perfect_crystal": -1.33}]}}}, "second_code": {"method": "Our DFT code repeated the stable states in r²SCAN as single points on VASP's structures and spins, with its own PAW files and its own energies of the elements. It then searched each for a lower electronic state, with the spin free and the atoms held. The structures, the band edges, any change in a larger supercell and any hydrogen-like estimate are taken from the first calculation, so those aren't checked.", "formation_energy_from_the_elements_in_mid_gap": {"VASP_eV": -4.79, "dft_eV": -4.8, "difference_as_percent": -0.3}, "search_by_charge": {"+1": "It found no state more than 0.05 eV lower."}}}, "HSE06": {"method": {"name": "HSE06 supercell at one k-point, with the atoms relaxed from where r²SCAN left them after a search in PBEsol, and corrected for its size, with r²SCAN's changes of energy in a larger supercell of 160 atoms", "program": "Our DFT code, after the semilocal runs in VASP 6.6.1, with our own scripts for the search, the relaxations and the size correction", "known_error": "As it's run here, against 33 measured levels of 4d and 5d metals on a site (21 in Si or Ge), this method was 0.12 eV off on average, or 10% of the gap (32% at worst), and mostly too high, where guessing mid-gap is 26% off. Any that it didn't find in the gap (6) count as at its edge. That passed our mark. As it's run here, 19 levels of single donors were 0.10 eV from measured ones on average, or 32% of their mean depth. It gave no value for 1 more, which may be the harder ones. The tests of the method as it's run here weren't blind: the calculation, and our rules for which values count, were refined after results on those cases had been seen, though nothing was fitted to them. With an earlier build of VASP, no larger supercell and the atoms held, a blind test missed our pass mark on 20 donors, whose depths were 0.13 eV from measured ones on average (59% of the mean depth)."}, "values": {"host_band_gap_eV": 4.21, "stable_charges": [1, 0], "transition_levels": [{"charges": "+1/0", "rests_on": "a hydrogen-like model with r²SCAN's band mass", "above_valence_band_eV": 4.17, "below_conduction_band_eV": 0.03, "kind": "shallow donor"}]}}, "DD-RSH-CAM": {"method": {"name": "DD-RSH-CAM supercell at one k-point, with the atoms relaxed from where r²SCAN left them after a search in PBEsol, and corrected for its size, with r²SCAN's changes of energy in a larger supercell of 160 atoms", "program": "Our DFT code, after the semilocal runs in VASP 6.6.1, with our own scripts for the search, the relaxations and the size correction", "known_error": "As it's run here, against 31 measured levels of 4d and 5d metals on a site (21 in Si or Ge), this method was 0.17 eV off on average, or 13% of the gap (32% at worst), and mostly too high, where guessing mid-gap is 25% off. Any that it didn't find in the gap (6) count as at its edge. That passed our mark. It gave no value for 2 more. As it's run here, 20 levels of single donors were 0.15 eV from measured ones on average, or 50% of their mean depth, and mostly too deep. The tests of the method as it's run here weren't blind: the calculation, and our rules for which values count, were refined after results on those cases had been seen, though nothing was fitted to them. With an earlier build of VASP, no larger supercell and the atoms held, a blind test missed our pass mark on 17 donors, whose depths were 0.19 eV from measured ones on average (79% of the mean depth)."}, "values": {"host_band_gap_eV": 5.72, "stable_charges": [1, 0], "transition_levels": [{"charges": "+1/0", "rests_on": "a hydrogen-like model with r²SCAN's band mass", "above_valence_band_eV": 5.69, "below_conduction_band_eV": 0.03, "kind": "shallow donor"}]}}}, "agreement": "The functionals r²SCAN, HSE06 and DD-RSH-CAM agree that this defect can turn positive (a donor level), and that it is stable at a charge of +1 and 0. A level counts here however deep it is, and needn't dope the crystal. The one level that can be compared is (+1/0): r²SCAN, HSE06 and DD-RSH-CAM make it shallow by the same hydrogen-like model, and differ by under 1% of the gap. These results aren't independent: the hybrids start from r²SCAN's structures and spins, or from each other's, and try no other charge, and r²SCAN takes HSE06's band edges.", "formation_energy_from_the_elements_in_mid_gap": {"about": "The guest comes from its element at 0 K, and any atom that it replaces returns to its own, so no compound limits their chemical potentials. The Fermi level is in the middle of HSE06's gap, and each method has its own lowest charge there. The elements have r²SCAN's structures and magnetic orders in each method, but for weak moments and moves worth under 0.05 eV, and any change that r²SCAN found in a larger supercell is added in each. Unless it's noted otherwise, the r²SCAN and rev-vdW-DF2 values are VASP's, shifted by our DFT code's difference from it on single points in r²SCAN. The HSE06 value comes from the same code and supercells as its levels, with no dispersion forces. The rev-vdW-DF2 value comes from single points in VASP on r²SCAN's structures and spins, at each charge within 0.5 eV of the lowest in r²SCAN. HSE06's and rev-vdW-DF2's formation energies haven't been checked against measurements. HSE06's value rests on elemental Zr, and a hybrid is poorly suited to a metal with partly filled d bands.", "r²SCAN": {"program": "VASP, shifted towards our DFT code", "charge": 1, "energy_eV": -4.8}, "HSE06": {"program": "our DFT code", "charge": 1, "energy_eV": -4.85, "by_charge_with_fermi_level_at_valence_band_top_eV": {"+1": -6.96}}, "rev-vdW-DF2": {"program": "VASP, shifted towards our DFT code", "charge": 1, "energy_eV": -4.55}, "agreement": {"on_the_sign": "they agree", "spread_eV": 0.3, "spread_as_percent_of_the_mean_size": 6}}, "explaining_quantities": {"about": "These are for the first supercell, and the charges that came out stable, except those whose energy is only an estimate. Each functional relaxes from the last one's structure, and stops once it's predicted to gain under 8 meV more (16 in r²SCAN, after its first step), so distances may be a few hundredths of an Å off its own minimum, or still the last one's. One k-point can split bonds that should be equal, by as much as 6% for a soft centre in a narrow gap, and so a splitting of that size doesn't show a real distortion. A guest's move off its site may be false too. Orbitals are Kohn–Sham ones at the supercell's one k-point, which misses the band edges, and count from that functional's own valence-band top with no correction for the cell's charge, so they aren't transition levels. The nearest atoms needn't all be bonded.", "host_band_edges_on_r²SCAN's_structure_with_the_mean_potentials_aligned": {"r²SCAN": {"valence_band_top_eV": 0.0, "conduction_band_bottom_eV": 3.0}, "HSE06": {"valence_band_top_eV": -0.86, "conduction_band_bottom_eV": 3.34}}, "host_static_permittivity_in_r²SCAN_principal_values": [10.1, 10.5, 12.4], "r²SCAN": {"moments_and_shares": "within VASP's atomic spheres", "nearest_atoms_of_the_replaced_atom_Å": {"O": [1.94, 1.95, 1.95, 2.01, 2.07, 2.07]}, "by_charge": {"+1": {"nearest_atoms_Å": {"O": [2.03, 2.03, 2.04, 2.14, 2.19, 2.19]}, "guest_off_its_site_Å": 0.12, "largest_move_of_a_host_atom_Å": 0.15, "the_cell's_moment_μB": 0, "highest_filled_orbital": {"eV": -0.09, "percent_on_the_guest": 0}, "lowest_empty_orbital": {"eV": 3.88, "percent_on_the_guest": 1}}}}, "HSE06": {"moments_and_shares": "Hirshfeld's and Voronoi's, in our DFT code", "nearest_atoms_of_the_replaced_atom_Å": {"O": [1.94, 1.94, 1.94, 2.01, 2.08, 2.08]}, "by_charge": {"+1": {"nearest_atoms_Å": {"O": [2.01, 2.01, 2.03, 2.12, 2.17, 2.17]}, "guest_off_its_site_Å": 0.09, "largest_move_of_a_host_atom_Å": 0.12, "the_cell's_moment_μB": 0, "highest_filled_orbital": {"eV": -0.1, "percent_on_the_guest": 0}, "lowest_empty_orbital": {"eV": 5.1, "percent_on_the_guest": 1}}}}, "DD-RSH-CAM": {"moments_and_shares": "Hirshfeld's and Voronoi's, in our DFT code", "nearest_atoms_of_the_replaced_atom_Å": {"O": [1.94, 1.94, 1.94, 2.01, 2.08, 2.08]}, "by_charge": {"+1": {"nearest_atoms_Å": {"O": [2.01, 2.01, 2.03, 2.11, 2.17, 2.17]}, "guest_off_its_site_Å": 0.07, "largest_move_of_a_host_atom_Å": 0.12, "the_cell's_moment_μB": 0, "highest_filled_orbital": {"eV": -0.1, "percent_on_the_guest": 0}, "lowest_empty_orbital": {"eV": 6.65, "percent_on_the_guest": 1}}}}}, "structure": {"host": {"relaxed_in": "r²SCAN", "relaxed_by": "our DFT code", "cell": {"a": 12.256, "b": 3.04, "c": 5.809, "beta": 103.81}, "sites": [["Ga", "4i", 0.0905, 0, 0.2948], ["Ga", "4i", 0.3413, 0, 0.1856], ["O", "4i", 0.1642, 0, 0.6091], ["O", "4i", 0.1733, 0, 0.0635], ["O", "4i", 0.4963, 0, 0.7562]], "starting_structure": "a measured one from the Crystallography Open Database"}, "defect_in_r²SCAN": {"supercell_vectors_Å": [[7.517, 1.52, -5.638], [-6.128, 7.599, -0.002], [4.74, 7.599, 5.643]], "the_16_nearest_atoms_from_the_guest_by_charge_Å": {"+1": [["O", -0.37, -1.64, 1.12], ["O", -0.37, 1.65, 1.12], ["O", 2.03, 0.0, 0.23], ["O", -1.98, 0.0, -0.81], ["O", 0.16, -1.56, -1.53], ["O", 0.15, 1.56, -1.53], ["Ga", 0.0, -3.12, -0.13], ["Ga", 0.0, 3.12, -0.14], ["O", 1.1, 0.0, 3.01], ["Ga", -1.75, -1.53, -2.23], ["Ga", -1.75, 1.54, -2.23], ["Ga", 0.13, -1.57, 2.91], ["Ga", 0.13, 1.57, 2.91], ["Ga", -3.32, 0.0, 0.5], ["Ga", 2.99, 1.57, 0.51], ["Ga", 2.99, -1.56, 0.52]]}}}, "notes": {"on all the methods": ["Charges from +1 to −1 were calculated, in a supercell of 80 atoms whose images lie 9.5 Å apart. There, at one mean-value k-point, away from Γ, VASP relaxed 34 defect structures with PBEsol, and then, with r²SCAN, the best at each charge that the defect held. A relaxation stops, often at its first step in the second functional, once it is predicted to gain under 4 meV more in the first or 8 meV in the second (16 after its first step), and that gain is counted. One that runs out of steps may have up to 50 meV left. The size correction (after Kumagai and Oba) uses a static permittivity of 10.1 to 12.5 by axis. Of the structures in PBEsol, 4 began from random distortions on the reported site, at a charge of +1. Where PBEsol left other forms near the best there, the lowest few were relaxed in r²SCAN too. That stage found no clearly lower state that is counted. Each of two sites of Ga had its own search through the charges. The numbers here are for the site Ga2, on which the defect costs least in r²SCAN, to within 0.05 eV, at a charge of +1.", "The levels on the other site are only for information, and are from r²SCAN's energies in the first supercell, counted from HSE06's valence-band top. On Ga1 it costs 0.76 eV more in mid-gap, and has (+1/0) shallow, about 0.03 eV from the conduction-band bottom by a hydrogen-like model.", "Only the nearest neighbours are listed, so longer bonds may be left out.", "An element's sites are numbered in the order in which the structure lists them.", "Every value leaves out spin–orbit coupling, which in r²SCAN hardly changes the host's gap.", "The host was relaxed with its symmetry kept. On a coarser k-mesh that both codes took, VASP's gap with the supercell's PAW files differs from our DFT code's in HSE06 by −0.022 eV (−0.5%), and in DD-RSH-CAM by −0.020 eV (−0.4%).", "DD-RSH-CAM's share of exact exchange comes from the electronic permittivity in r²SCAN, and wasn't made self-consistent. Fitted to the screening in the random-phase approximation on r²SCAN's bands, its inverse range is 1.48 Å⁻¹.", "The search can still miss a lower structure. In 91 settled defects of a random sample, twelve further random starting structures at each charge that they held lowered the least energy at some Fermi level by over 0.1 eV in 11, in r²SCAN's first supercell. The median of those falls was 0.4 eV (17% of the gap), and the largest 1.9 eV. Counting unstable charges too, 27 of 424 states fell by over 0.1 eV. This record's values include no such further random structures.", "To scale any error here, 0.1 eV is 2.4% of this crystal's gap in HSE06. The tests and other runs of ours that the methods' notes cite mostly used earlier builds of the programs."], "on r²SCAN": ["Aligned by the mean electrostatic potential, HSE06's valence-band top lies 0.86 eV below r²SCAN's, and its conduction-band bottom 0.34 eV above r²SCAN's, whose gap is 3.00 eV with the supercell's settings. Unless it is said below, a deep level stays put while those edges move, so its depth changes by that edge's shift.", "With r²SCAN, VASP also relaxed the states that are stable or nearly so in a larger supercell, of 160 atoms whose images lie 12.2 Å apart, and corrected them likewise. That changed their energies by −0.01 eV at +1. The results include those changes, while the structures are the first cell's. Any other charge takes the change of the nearest one that was repeated. Counting from the valence-band top, the first cell alone gave (+1/0) shallow, about 0.03 eV from the conduction-band bottom by a hydrogen-like model.", "The level (+1/0) is shallow: no deeper state of its electron was found by a search that began in PBEsol, and a hydrogen-like model with a calculated band mass of 0.26 free-electron masses binds it by roughly 0.03 eV.", "At a charge of +1, it has 6 O at 2.03 to 2.19 Å, where Ga had 6 O at 1.94 to 2.08 Å.", "Where Zr has a partly filled d or f shell, its levels are less sure, since r²SCAN misplaces such a shell. At a charge of −1 the extra electrons spread widely from each of the search's usual starting structures that settled in PBEsol, whose conduction band lies too low. So four distorted starting structures were relaxed again at a k-point where that band lies 1.19 eV higher. The lowest structure that kept those electrons localised was relaxed in r²SCAN at the usual k-point, and kept them there too.", "With the Fermi level at the valence-band top, the formation energy is 7.43 eV at a charge of −1. By these runs that charge is never stable, and in a larger cell the defect may not keep it.", "O₂ is taken as no richer than at 1000 K and 1 bar, and all else is at 0 K. With the Fermi level less than 2.56 eV above the valence-band top its energy is below zero, so it would form until it had pushed the Fermi level back.", "HSE06 often makes so wide a gap too narrow, by a few tenths of an eV or, in the widest, by over 2 eV, so levels may lie further from one edge or both than is given, and one just inside the true gap may be missed. The edges' error also passes into the formation energies of charged states, and of those with a shallow or localised carrier.", "The chemical potentials rest on energies at 0 K in r²SCAN, by our DFT code, of the elements, the host and any competing phases, each relaxed within its symmetry and searched for lower magnetic states in small cells. Those phases were picked from lists of known and predicted crystals by earlier calculations and learned potentials' estimates, so one may have been missed. Unmeasured cells that seem to be only the host with a little of the guest weren't counted.", "The potentials depend on a compound of which our lists have no measured structure. If it isn't really so stable, the defect would usually cost less."], "on HSE06": ["Our DFT code then relaxed the perfect cell and three of the defect's structures in HSE06, on the same lattice. The perfect cell's atoms moved by up to 0.02 Å, which gained 0.03 eV, and the defect's structures were given the same moves beforehand. The valence-band top and the gap of 4.21 eV are HSE06's by our DFT code for the crystal's own cell, whose atoms were relaxed likewise, but on a k-mesh and with its symmetry kept. That widened the gap by 0.01 eV.", "At each structure's end our DFT code searched for a lower electronic state, with the net spin free. The atoms were held in that search, so it can miss a state that is lower only once they have moved. For the states that count it found none more than 0.03 eV lower.", "With r²SCAN, VASP also relaxed the states that are stable or nearly so in a larger supercell, of 160 atoms whose images lie 12.2 Å apart, and corrected them likewise. That changed their energies by −0.01 eV at +1. HSE06 wasn't run in that cell, and its energies at those charges are given the same changes. Any other charge takes the change of the nearest one that was repeated.", "As the Fermi level rises through the gap, the defect's charge goes from +1 to 0. (+1/0) is shallow: no deeper state of its electron was found, and a hydrogen-like model with a calculated band mass of 0.26 free-electron masses binds it by roughly 0.03 eV. No negative state was found to be stable in the gap.", "Counting from the valence-band top, the study from r²SCAN's energies, in HSE06's gap of 4.20 eV on r²SCAN's structure, has (+1/0) shallow, about 0.03 eV from the conduction-band bottom by a hydrogen-like model.", "At a charge of +1, it has 6 O at 2.01 to 2.17 Å, where Ga had 6 O at 1.94 to 2.08 Å.", "In HSE06 some of the charge is in a band at a charge of 0, so that state is left out.", "The defect's own relaxation in HSE06 gained 0.03 eV at +1 and 0.03 eV at −1.", "Where Zr has a partly filled d or f shell, its levels are less sure, since its starting structures and spins come from semilocal functionals, and a hybrid too can misplace such a shell. At a charge of −1 the extra electrons spread widely from each of the search's usual starting structures that settled in PBEsol, whose conduction band lies too low. So four distorted starting structures were relaxed again at a k-point where that band lies 1.19 eV higher. The lowest structure that kept those electrons localised was relaxed in r²SCAN at the usual k-point, and kept them there too.", "These further numbers aren't settled. A state at a charge of 0 isn't counted, since some of the charge is in a band. If it is counted, then by HSE06's own states, at +1, 0 and −1, (+1/0) lies 0.61 eV inside the conduction band. The energy of so spread an electron depends on the cell. At its one k-point, the perfect crystal's lowest empty level lies 0.87 eV above the conduction-band bottom, and the electron gains up to 0.16 eV by exchange with itself.", "A shallow level's depth isn't the hybrid's own, since the model takes the mass and permittivity that the study in r²SCAN used. HSE06 often makes so wide a gap too narrow, by a few tenths of an eV or, in the widest, by over 2 eV, so levels may lie further from one edge or both than is given, and one just inside the true gap may be missed."], "on DD-RSH-CAM": ["Our DFT code then relaxed the perfect cell and three of the defect's structures in DD-RSH-CAM, on the same lattice. The perfect cell's atoms moved by up to 0.06 Å, which gained 0.18 eV, and the defect's structures were given the same moves beforehand. The valence-band top and the gap of 5.72 eV are DD-RSH-CAM's by our DFT code for the crystal's own cell, whose atoms were relaxed likewise, but on a k-mesh and with its symmetry kept. That widened the gap by 0.04 eV. DD-RSH-CAM's share of exact exchange falls from 100% at short range to 26% at long range, which is the inverse of the crystal's electronic permittivity, and is half way between at 0.3 Å.", "At each structure's end our DFT code searched for a lower electronic state, with the net spin free. The atoms were held in that search, so it can miss a state that is lower only once they have moved. For the states that count it found none more than 0.03 eV lower.", "With r²SCAN, VASP also relaxed the states that are stable or nearly so in a larger supercell, of 160 atoms whose images lie 12.2 Å apart, and corrected them likewise. That changed their energies by −0.01 eV at +1. DD-RSH-CAM wasn't run in that cell, and its energies at those charges are given the same changes. Any other charge takes the change of the nearest one that was repeated.", "As the Fermi level rises through the gap, the defect's charge goes from +1 to 0. (+1/0) is shallow: no deeper state of its electron was found, and a hydrogen-like model with a calculated band mass of 0.26 free-electron masses binds it by roughly 0.03 eV. No negative state was found to be stable in the gap.", "Counting from the valence-band top, the study from r²SCAN's energies, in HSE06's gap of 4.2 eV, has (+1/0) shallow, about 0.03 eV from the conduction-band bottom by a hydrogen-like model.", "At a charge of +1, it has 6 O at 2.01 to 2.17 Å, where Ga had 6 O at 1.93 to 2.08 Å.", "In DD-RSH-CAM some of the charge is in a band at a charge of 0, so that state is left out.", "The defect's own relaxation in DD-RSH-CAM gained 0.05 eV at +1 and 0.05 eV at −1.", "Where Zr has a partly filled d or f shell, its levels are less sure, since its starting structures and spins come from semilocal functionals, and a hybrid too can misplace such a shell. At a charge of −1 the extra electrons spread widely from each of the search's usual starting structures that settled in PBEsol, whose conduction band lies too low. So four distorted starting structures were relaxed again at a k-point where that band lies 1.19 eV higher. The lowest structure that kept those electrons localised was relaxed in r²SCAN at the usual k-point, and kept them there too.", "These further numbers aren't settled. A state at a charge of 0 isn't counted, since some of the charge is in a band. If it is counted, then by DD-RSH-CAM's own states, at +1, 0 and −1, (+1/0) lies 0.28 eV inside the conduction band. The energy of so spread an electron depends on the cell. At its one k-point, the perfect crystal's lowest empty level lies 0.91 eV above the conduction-band bottom, and the electron gains up to 0.50 eV by exchange with itself.", "A shallow level's depth isn't the hybrid's own, since the model takes the mass and permittivity that the study in r²SCAN used. In our tests on oxides of Zn, Cd or main-group metals, DD-RSH-CAM's gap was usually wider than the measured one, in nine of them by 0.7 eV on average. So this gap may be too wide, and levels may lie nearer one edge or both than is given."]}, "run_times": ["HSE06 single point, with a search for lower states, in our DFT code (80 atoms): 228 s on 8 vCPUs (AMD EPYC).", "HSE06 relaxation, with a search for lower states, in our DFT code (80 atoms): 163 s on 8 vCPUs (AMD EPYC).", "HSE06 band edges of the host in our DFT code (10 atoms): 18 s on 16 vCPUs (AMD EPYC).", "HSE06 relaxation of the host's own cell in our DFT code (10 atoms): 97 s on 8 vCPUs (Intel Xeon).", "HSE06 band edges of the host in our DFT code (10 atoms): 29 s on 8 vCPUs (AMD EPYC).", "HSE06 relaxation, with a search for lower states, in our DFT code (80 atoms): 17 s on one H200.", "HSE06 relaxation, with a search for lower states, in our DFT code, 2 runs (80 atoms): 20 to 24 s each on one H100.", "DD-RSH-CAM single point, with a search for lower states, in our DFT code (80 atoms): 378 s on 8 vCPUs (AMD EPYC).", "DD-RSH-CAM relaxation, with a search for lower states, in our DFT code (80 atoms): 300 s on 8 vCPUs (AMD EPYC).", "DD-RSH-CAM band edges of the host in our DFT code (10 atoms): 24 s on 16 vCPUs (AMD EPYC).", "DD-RSH-CAM relaxation of the host's own cell in our DFT code (10 atoms): 240 s on 8 vCPUs (Intel Xeon).", "DD-RSH-CAM band edges of the host in our DFT code (10 atoms): 210 s on 8 vCPUs (Intel Xeon).", "DD-RSH-CAM relaxation, with a search for lower states, in our DFT code (80 atoms): 27 s on one H200.", "DD-RSH-CAM relaxation, with a search for lower states, in our DFT code, 2 runs (80 atoms): 30 to 40 s each on one H100.", "HSE06 single point of a reference in our DFT code, 2 runs (2 to 4 atoms): 37 to 41 s each on 8 vCPUs (AMD EPYC).", "r²SCAN single point, with a search for lower states, in our DFT code, 2 runs (80 atoms): 36 to 55 s each on 8 vCPUs (AMD EPYC).", "r²SCAN single point of a reference in our DFT code, 2 runs (2 to 4 atoms): 4 to 8 s each on 8 vCPUs (AMD EPYC)."]}